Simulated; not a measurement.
{"formula": "CeHS", "space_group": "P6_3/mmc", "property": "band gap", "method": {"name": "HSE06, without phonons or spin–orbit coupling", "program": "dft", "known_error": "We have no test on such magnets, and in our tests on 44 magnetic insulators of 3d metals HSE06 missed the measured gap by 0.7 eV on average."}, "notes": ["The remaining notes are on the crystal's structure and ground state.", "r²SCAN leaves the 4f electron of trivalent Ce at the Fermi level, which can make an insulator a metal. A partly filled 4f shell has several states in r²SCAN, and a calculation can end in one that is up to 0.1 eV per atom above the lowest.", "r²SCAN can choose the wrong magnetic order, or give one to a crystal that really has none."], "caution": "The crystal's structure or ground state is in some doubt; see the notes after the results.", "values": {"band_gap_eV": 2.06, "gap_type": "direct", "valence_top_at": "Γ", "conduction_bottom_at": "Γ", "least_direct_gap_eV": 2.06}, "structure": {"cell": {"a": 3.987, "c": 7.575}, "sites": [["Ce", "2c", "1/3", "2/3", 0.25], ["H", "2d", "1/3", "2/3", 0.75], ["S", "2a", 0, 0, 0]], "relaxed_in": "r²SCAN", "starting_structure": "a calculated one from the Alexandria database"}, "ground_state": {"method": "r²SCAN", "program": "dft", "energy_above_hull_meV_per_atom": 0, "band_gap_eV": 0.19, "magnetic_order": "ferromagnetic", "kind_of_order_is_decided_in_this_method": false}, "notes_on_the_results": {"notes": ["Both edges belong to the majority spin.", "The remaining notes are on the crystal's structure and ground state.", "The magnetic order is undecided, since the lowest states are too close to rank with confidence.", "The gap depends on the order: in r²SCAN and on the same k-points, another state, with opposed spins and no net moment, has a gap that is 0.23 eV wider.", "A distortion to a lower symmetry strains the crystal by up to 0.4% and shifts atoms by up to 0.02 Å, which is averaged out in the structure that is given."]}, "run_times": {"this_property": ["HSE06 single point with band energies, with its SCF unconverged, 2 runs (6 atoms, 81 k-points, bands at 6 k-points, spin-polarised): 13 to 25 s each on 16 vCPUs (AMD EPYC).", "PBEsol+U single point, 3 runs (6 atoms, 32 k-points, spin-polarised): 9 to 23 s each on 4 vCPUs (Intel Xeon), summing to 42 s.", "PBEsol+U search for the lowest filling of the orbitals (6 atoms, 32 k-points, spin-polarised, light settings): 15 s on 4 vCPUs (Intel Xeon).", "HSE06 single point with band energies (6 atoms, 81 k-points, bands at 6 k-points, spin-polarised): 67 s on 16 vCPUs (AMD EPYC).", "Together these used 32 vCPU-minutes."]}}